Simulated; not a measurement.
{"formula": "GeSeS", "space_group": "Pmm2", "property": "piezoelectric response", "method": {"name": "r²SCAN+rVV10, from the Berry phases and stresses of strained cells, the Born charges and the vibrations at Γ, at 0 K, with the response to a field in r²SCAN", "program": "dft", "known_error": "In our tests of r²SCAN on three crystals like wurtzite, d₃₃ was 2 to 20% from the measured one, and a soft crystal's coefficients, or those whose electrons' and atoms' parts largely cancel, can be much further off."}, "notes": ["The coefficients are the independent ones of one domain, in Voigt's notation, with x along a and y in the plane of a and b. e is for a held strain, and d for a free crystal. Both change sign in the inverted crystal."], "caution": "Some of these results are doubtful; see the notes after them.", "values": {"largest_longitudinal_e_C_per_m2": null, "largest_longitudinal_d_pC_per_N": null, "largest_shear_d_pC_per_N": null, "size_of_hydrostatic_d_pC_per_N": null, "largest_longitudinal_g_mV_m_per_N": null, "largest_thickness_coupling_k2_percent": null, "largest_shear_thickness_coupling_k2_percent": null, "largest_clamped_film_e31f_C_per_m2": null, "largest_harvesting_figure_GPa": null, "e_C_per_m2": null, "d_pC_per_N": null}, "structure": {"cell": {"a": 3.516, "b": 3.622, "c": 5.722}, "sites": [["Ge", "1a", 0, 0, 0], ["Se", "1b", 0, 0.5, 0.265], ["S", "1c", 0.5, 0, 0.7539]], "relaxed_in": "r²SCAN+rVV10", "starting_structure": "a calculated one from the Alexandria database"}, "ground_state": {"method": "r²SCAN+rVV10", "program": "dft", "energy_above_hull_meV_per_atom": 50, "magnetic_order": "none"}, "notes_on_the_results": {"notes": ["The numbers that follow are only as calculated, and are too unsure to count as results. In r²SCAN+rVV10 the least direct gap is only 0.27 eV, under our limit of 0.3 eV, below which the response to a field may not be converged.", "Piezoelectric stress coefficients, with x along a and y in the plane of a and b: e₁₅ = −0.09, e₂₄ = 0.02, e₃₁ = −0.02, e₃₂ = 0.00 and e₃₃ = −0.09 C/m². Strain coefficients, for a free crystal, as calculated but too unsure to count: d₁₅ = −13.8, d₂₄ = 1.6, d₃₁ = 0.1, d₃₂ = 0.3 and d₃₃ = −3.7 pC/N.", "Elastic constants, with the atoms free and no field: C₁₁ = 154, C₁₂ = −4.0, C₁₃ = 8.6, C₂₂ = 129, C₂₃ = 10.6, C₃₃ = 26.6, C₄₄ = 9.6, C₅₅ = 6.7 and C₆₆ = 1.3 GPa.", "The longitudinal e is largest in size along (x, y, z) = (0.63, 0.00, 0.78), at −0.11 C/m². Of that, +0.41 comes from the electrons with the atoms held, and −0.52 from the atoms' shifts, to which the vibration at 313 cm⁻¹ (71% S and 29% Ge, by kinetic energy) gives −0.59.", "A plate's most nearly longitudinal thickness vibration has a coupling k² of up to 0.7%, with the plate's normal along (x, y, z) = (0.23, 0.00, 0.97). Along it, the static permittivity with the cell held is 5.8, and the stiffness against stretching is 26 GPa. A shear thickness vibration's k² is up to 1.4%, with the normal along a. Its motion is along (x, y, z) = (0.00, 0.00, 1.00), with an e of 0.09 C/m² in size and a stiffness at zero field of 6.7 GPa. The static permittivity along that normal is 10.0.", "In a film that its substrate holds in the plane, the transverse coefficient e₃₁,f, which is the charge on its faces for a stretch in the plane, is up to 0.08 C/m² in size, with the film's normal along (x, y, z) = (0.82, 0.00, 0.57). With that normal, e₃₁,f is +0.08 C/m² for a stretch along (x, y, z) = (−0.57, 0.00, 0.82), against +0.04 for one across that. Of the +0.08, −0.67 comes from the electrons with the atoms held, and +0.75 from the atoms' shifts, to which the vibration at 313 cm⁻¹ (71% S and 29% Ge, by kinetic energy) gives +1.10. The harvesting figure e₃₁,f²/ε is up to 0.09 GPa, with the normal along (x, y, z) = (0.72, 0.00, 0.69), where the film's relative permittivity is 8.0.", "In size, the largest longitudinal d is 6.2 pC/N, along (x, y, z) = (0.74, 0.00, 0.68). The largest voltage coefficient g of a plate with electrodes on its faces, which is d over the free crystal's permittivity, both along its normal, is 90.9 mV m/N, along (x, y, z) = (0.59, 0.00, 0.81). The largest shear coefficient of any cut is 13.8 pC/N in size, with the field along a, and the shear in a plane that contains the field. The hydrostatic coefficient, which is the polarisation that an equal pressure on all sides gives, is 3.3 pC/N in size. For a field along the polar axis, in whichever sense gives the larger result, the least of the three principal strain coefficients is −0.3 pC/N. That is no further from zero than its error of 0.8 pC/N, so its sign isn't settled.", "The electrons' and the atoms' parts largely cancel, so e and the figures that follow from it are rough.", "The remaining notes are on the crystal's structure and ground state.", "The crystal's relaxation began in space group P1 with 3 atoms in the primitive cell, and ended within 0.03 Å of the higher symmetry of space group Pmm2.", "In r²SCAN+rVV10, a gap as narrow as this crystal's is often half the real one, or less."]}, "run_times": {"this_property": ["r²SCAN+rVV10 finite-difference Γ-point phonons with their ground state (3 atoms, 480 k-points): 30 s on 16 vCPUs (AMD EPYC).", "r²SCAN DFPT permittivity and Born charges with their ground state (3 atoms, 480 k-points, further k-points of its own for the field's response): 41 s on 16 vCPUs (AMD EPYC).", "r²SCAN+rVV10 single point with Berry-phase polarisation, 5 runs (3 atoms, 1,352 k-points): 20 to 21 s each on 4 vCPUs (AMD EPYC), summing to 1.7 min.", "r²SCAN+rVV10 single point with Berry-phase polarisation, 4 runs (3 atoms, 1,352 k-points): 10 to 18 s each on 16 vCPUs (AMD EPYC), summing to 58 s.", "Together these used 41 vCPU-minutes."]}}